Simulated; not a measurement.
{"material": "amorphous Hf₅₃Si₄₇ oxide", "nominal_atomic_percent": {"Hf": 17.67, "O": 66.67, "Si": 15.67}, "how_its_cells_were_made": "The learned potential PET-MAD-S 1.6 cooled 6 melts of about 102 atoms (starting temperature 4100 to 4500 K) at 91 to 99 K/ps, with its pressure corrected to DFT's, to 45% of their starting temperature, and then to 300 K in a few ps. VASP, in r²SCAN+rVV10 without spin, then relaxed each glass's atoms and volume at 0 K. Springs kept the hot anions from pairing. So fast a quench leaves more disorder than a real glass has, and the composition may really crystallise or unmix.", "cell": "Number 2 of 6. One cell's values scatter about the glass's.", "atoms_in_the_cell": {"Hf": 18, "O": 68, "Si": 16}, "structure": {"method": "A learned potential's quench, last relaxed in r²SCAN+rVV10 by our DFT code.", "cubic_cell_side_angstrom": 10.925, "positions_angstrom": {"Hf": [[3.94, 10.35, 3.78], [8.45, 3.85, 9.21], [1.36, 1.74, 3.81], [6.55, 9.55, 5.73], [7.11, 3.1, 3.85], [2.12, 4.75, 5.33], [3.97, 6.08, 10.22], [8.32, 1.7, 6.73], [10.83, 10.22, 1.72], [0.58, 2.65, 7.24], [7.17, 6.54, 8.33], [5.58, 4.33, 6.47], [3.58, 1.25, 6.64], [5.39, 7.09, 2.46], [3.83, 7.41, 7.07], [5.49, 2.46, 9.29], [9.86, 2.18, 1.21], [8.78, 7.35, 0.65]], "O": [[1.93, 5.05, 10.79], [1.43, 3.07, 9.04], [7.66, 10.01, 4.13], [4.88, 2.68, 7.29], [3.95, 5.6, 3.0], [8.68, 4.81, 4.55], [3.96, 5.46, 6.01], [8.5, 10.41, 9.24], [3.43, 9.85, 10.45], [4.91, 1.41, 10.92], [1.7, 9.31, 1.42], [2.49, 2.43, 0.47], [2.67, 0.75, 4.87], [4.27, 0.72, 8.54], [5.46, 5.56, 0.63], [0.55, 1.35, 1.99], [10.4, 0.5, 10.87], [0.16, 9.91, 8.76], [3.95, 3.93, 9.83], [7.35, 8.53, 7.5], [7.04, 5.96, 6.34], [6.44, 6.07, 3.89], [6.28, 4.62, 8.4], [9.52, 8.75, 2.41], [7.14, 3.18, 5.89], [5.87, 9.82, 9.35], [10.22, 0.79, 7.05], [8.0, 5.52, 10.89], [6.8, 3.36, 10.64], [3.48, 0.76, 2.29], [3.59, 9.22, 7.92], [0.82, 4.74, 6.94], [9.75, 3.25, 10.56], [9.58, 6.3, 2.79], [8.82, 5.63, 8.43], [2.6, 9.01, 4.4], [0.73, 9.57, 6.24], [2.06, 7.51, 10.42], [10.63, 6.44, 0.52], [9.57, 3.13, 7.66], [9.99, 9.03, 0.05], [0.31, 2.55, 5.18], [2.61, 3.46, 3.69], [8.94, 0.51, 2.14], [4.95, 10.86, 5.48], [1.84, 6.94, 6.44], [7.24, 4.12, 2.15], [7.27, 0.07, 6.83], [7.15, 7.5, 1.69], [6.6, 1.34, 3.04], [2.82, 5.94, 8.45], [0.16, 7.97, 4.32], [8.53, 7.52, 4.8], [7.72, 7.98, 9.85], [1.73, 0.78, 7.47], [0.35, 6.41, 8.91], [5.05, 6.97, 8.8], [8.54, 1.59, 4.55], [2.55, 3.02, 6.34], [0.5, 5.18, 4.21], [9.95, 3.58, 2.63], [4.52, 3.17, 1.88], [5.12, 8.9, 3.22], [0.5, 10.52, 3.75], [5.23, 8.05, 5.93], [7.35, 2.15, 8.51], [3.99, 7.65, 0.88], [5.17, 3.58, 4.36]], "Si": [[4.08, 4.02, 3.17], [7.68, 6.13, 4.87], [2.78, 8.68, 0.43], [6.82, 4.65, 0.7], [0.89, 6.34, 10.44], [7.94, 0.49, 3.45], [3.89, 1.84, 1.15], [1.36, 6.05, 7.72], [9.97, 10.22, 9.88], [9.67, 7.72, 3.63], [1.05, 9.27, 4.69], [10.02, 4.9, 3.54], [4.28, 10.11, 9.09], [7.34, 9.31, 8.95], [0.48, 10.66, 7.36], [2.38, 3.53, 10.21]]}}, "density": {"method": "The volume that VASP's r²SCAN+rVV10 gave after the learned potential's quench.", "known_error": "It was 4% from the measured density (root mean square) in 45 oxide glasses and dense films.", "g_per_cm3": 6.05}, "thermal_conductivity": {"method": "Calculated by the harmonic theory of Allen and Feldman, in r²SCAN+rVV10 without spin, by our plane-wave PAW DFT code. That relaxed the cell's atoms again at its volume, to 0.003 eV/Å, and found its force constants by perturbation theory, at 500 eV and Γ. They were interpolated to 4×4×4 wavevectors, with the long-ranged forces of the Born charges. A mode's diffusivity sums its couplings to the others by the heat flux, and we gave that sum's delta function a Gaussian's standard deviation of 1.3 meV, which is four spacings of the lower half of the modes. The modes have Bose–Einstein statistics, and the structure is frozen at every temperature. Anharmonicity, the long free paths of sound waves, any electrons' heat and a film's interfaces are left out.", "known_error": "It usually reads low, and it failed its check on films. For about 55 bulk oxide glasses at room temperature, it gave a median 0.8 of the measured value, and 0.65 to 1.1 for eight in ten. About a quarter of those were measured as diffusivities, which we multiplied by our own heat capacities. For 19 oxide and nitride films the median was 0.8 too, but that range was 0.5 to 1.6, and it predicted the changes between one laboratory's films no better than assuming none. In–Zn and In–Ga–Zn oxides read 0.45 to 0.75, and no oxide of Hf or Zr could be checked. Other temperatures are nearly unchecked, and the cold values can be much lower still, as Si₃N₄'s was at 100 K.", "at_300_k_w_per_m_k": 0.696, "along_x_y_and_z_at_300_k_w_per_m_k": [0.667, 0.7, 0.72], "by_temperature_w_per_m_k": {"100 K": 0.361, "150 K": 0.486, "200 K": 0.577, "250 K": 0.645, "300 K": 0.696, "400 K": 0.766, "500 K": 0.809, "600 K": 0.837}}, "dielectric_response": {"method": "Perturbation theory in r²SCAN+rVV10 by our DFT code, on a shifted 2×2×2 mesh, with the ions' part from the harmonic modes at Γ. One soft mode can dominate that part in a cell.", "known_error": "These weren't themselves checked against measurements. In 356 oxide cells both constants were a median 2% above those of a method in VASP, whose static constant erred by about 25% against measured oxides. That one was 1.6 to 1.8 times too high for five of nine films with much La or Zr, and only 0.4 to 0.6 of the four highest measured constants, those of Nb₂O₅, SrTa₂O₆, LaLuO₃ and a bismuth borate.", "electronic_dielectric_constant": 3.31, "static_dielectric_constant": 12.0, "mean_born_charges_e": {"Hf": 4.75, "O": -2.07, "Si": 3.45}}, "run_times": ["r²SCAN+rVV10 relaxation, perturbation theory with a field and Allen–Feldman sums in our DFT code (102 atoms): 663 s on 16 vCPUs (AMD EPYC)."]}